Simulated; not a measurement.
{"title": "A matched pair for the selective deposition of Mo: Mo(PhEt)₂, with no inhibitor, on Mo(110) and on bare Al₂O₃", "precursor": "Mo(PhEt)₂ [bis(ethylbenzene)molybdenum]", "co-reactant": "H₂ [hydrogen]", "series": ["Selective deposition: each precursor, with no inhibitor, on two surfaces. The first is bare Mo(110), and the second is bare amorphous Al₂O₃", "Selective deposition: Mo(PhEt)₂ [bis(ethylbenzene)molybdenum], with no inhibitor, on two surfaces. The first is bare Mo(110), and the second is each member in turn"], "method": "Plane-wave PAW DFT, on periodic slabs. Learned potentials quenched any glass and proposed the poses and paths, and r²SCAN+rVV10 refined the lowest, so it gives the structures, bond lengths and charges. The other functionals' energies are single points on those structures, with hybrids only where the slab has a gap. A lower pose or path may exist, and only a few sorts of first reaction were searched.", "known_errors": "Such calculations failed our test of whether they predict a measured selectivity. A kinetic rule, which we fixed beforehand, turned their energies into a call of growth on one surface, on the other, or with no selectivity. It was right for 22 of 50 published cases (44%), where always saying “no selectivity” is right for 25. Of the 25 selective cases it got 6 and had 3 backwards, and it called 9 of the other 25 selective. Where all the functionals agreed it was right for 19 of 38. On 24 further cases it got 11, as does that same guess. This tests the slabs, the energies and that rule together, and says nothing of any one energy's accuracy. The simpler comparisons of rates that are given here weren't tested themselves, and neither they nor the methods' agreement should be read as a forecast of whether or where a film grows. Each surface is one small, ideal patch, which is taken to stay as it is. A rate is that of the most reactive site that was found, however scarce, so a face with few such sites can seem as reactive as one with many. Steps, grain boundaries, dirt, later reactions, the precursor's decomposition in the gas and the growth of nuclei are left out, so a ratio of first steps' rates isn't a film's selectivity. This method's transition states missed our check against measurements: r²SCAN+rVV10 put 18 of 19, mostly of small molecules on silicon and metals, lower against the gas than experiments do, and was off by 0.38 eV on average (76% of their mean size, or 3.7 decades in a rate at 250 °C), and rev-vdW-DF2 by 0.30 eV (59%). A second check judged r²SCAN+rVV10's mean errors by pass marks that we fixed beforehand. Its measurements are mostly of small molecules, and its desorptions mostly of weakly bound ones, near 200 K. The 55 free-energy barriers to desorption from metals were 22% off, mostly too high, which passes, but is no better than guessing one value for all (rev-vdW-DF2 was 30% off, mostly too low, and misses). Without Au and Ag r²SCAN+rVV10's error is 32%, which would miss. The 31 on bare oxides and graphite were 18% off, which passes (rev-vdW-DF2 was 29% off, and misses). The 20 prefactors of desorption were 1.5 decades off, mostly too high, which only just passes, but is no better than guessing one value for all. The 16 free-energy barriers to a first reaction on metals were 26% off, mostly too low, which misses (rev-vdW-DF2 was 26% off, mostly too low, and misses). The 14 free-energy barriers to a layer's decomposition on metals were 51% off, mostly too high, which misses, and is no better than guessing one value for all (rev-vdW-DF2 was 50% off, and misses). The worst was four times too high, in a perfect layer that left its fragments no free site, and 3 more layers gave no value. The 10 chances that a precursor reacts at a collision were 4.2 decades off, too high in 8, which misses, and is no better than guessing one value for all (rev-vdW-DF2 was 4.0 decades off, too high in 8, and misses). About half of those references are our estimates from the dose that saturates a face, whereas the calculation is for its best site. The 12 chances that H₂ or CH₄ reacts at a collision with a metal were 1.6 decades off, too high in 12, which passes (rev-vdW-DF2 was 1.0 decades off, too high in 10, and passes). The 43 full layers' densities were 27% off, which misses. On metals the outcome was right for 42 of 43 molecules that react on heating, and 18 of 27 that leave whole, which misses. Another 5 of its slowest cases hadn't ended. No rate was checked for a precursor of Mo, Ru or Hf, on a native oxide, or for any precursor on a layer. ", "definitions": "Energies are electronic ones, in eV, with no zero-point term. A binding energy, a top and a reaction energy count from the surface and the molecule apart, and are negative where they lie lower. A reaction's top is its highest saddle, or what stands in for one, and its products may lie higher still. Its barrier is that top above the whole molecule's bound state, as it's given. No barrier was searched between that state and the gas or a path's start, so the desorption barrier is taken as the binding's size. A reaction's values are those of the site where its path was followed, and its product may lie lower at another. A table of the fastest reaction's rates takes each method's own fastest at each temperature. A star marks what is bound to the surface, and ·H a molecule or ligand that has taken up a hydrogen.", "rates": {"about": "Rates are by transition-state theory, from each named method's energies on r²SCAN+rVV10's structures, with a value for each temperature. The spread is the range of the methods' logarithms. rev-vdW-DF2 and optB88-vdW are close kin, so their agreement shows little. Gases are ideal, with their translation, rigid rotation, symmetry number and spin. Calculated vibrations are r²SCAN+rVV10's harmonic ones, of the whole molecule and of the surface's light atoms that it engages. A small imaginary one counts as real, and any under 50 cm⁻¹ is raised to that. Estimated vibrations come from a rule of ours, which turns a gas's rigid motions into soft vibrations and is fitted to calculated ones, so their prefactors are only typical ones. On 919 calculated states, most of them outside that fit, it misses the free energy's thermal part by 12% on average (about 13-fold in a rate at 280 °C), and by far more with bulky ligands, so it's shifted to match a like calculated state where there is one. Every site is taken to cover 0.2 nm², to match the calculated one, to ignore its neighbours and to trap each molecule that strikes it while it's empty. Desorption follows from that by detailed balance. “At once” marks a constant over kT/h, about 10¹³ s⁻¹, where this theory fails and no spread is given. A reaction's rate is how fast an unreacted site is converted for good, if that were its only reaction. A product can fall back until its by-product leaves, or until a further step uses it up, which is assumed to take a second. Only the time that a site spends unreacted is counted, so a rate can exceed that step's. An H atom that splits off an arriving molecule on a metal is assumed not to return. The rate includes the wait for a molecule, so it can't exceed the collisions, and methods that all reach that limit may still differ on the barrier. Tunnelling, other conformers and a weakly bound molecule's free gliding are left out, so the spread isn't the whole error. These are single steps on an ideal face, and not rates of growth.", "celsius": [150, 250, 350], "pressures_Pa": {"precursor": 10, "co-reactant": 100}}, "surfaces": {"Mo(110)": {"is": "bare Mo(110)", "work_function_eV": {"r²SCAN+rVV10": 4.74}}, "bare Al₂O₃": {"is": "bare amorphous Al₂O₃", "note": "This is one patch of 1.1 nm² of one glass, whose sites differ from each other and from other patches'.", "slab's_band_edges_from_the_vacuum_eV": {"r²SCAN+rVV10": {"highest_filled": -7.2, "lowest_empty": -2.87}, "HSE06-D3(BJ)": {"highest_filled": -8.03, "lowest_empty": -2.64}}}}, "precursor_on_the_clean_surfaces": {"bare Al₂O₃": {"cell": "1.11 nm², 99 atoms before the gas, 1×1 k-points and 540 eV", "doubts": ["Some of these results are doubtful; see the notes after them."], "whole_molecule": {"held_by": "1 bond between its Mo and the face's Al", "shortest_distances_Å": {"its Mo to the face's Al": 2.81}, "its_most_stretched_bond": "Mo–C, by 3%", "bader_charge_of_the_bound_molecule_e": 0.16, "binding_energy_eV": {"r²SCAN+rVV10": -1.73, "rev-vdW-DF2": -1.62, "optB88-vdW": -2.0, "HSE06-D3(BJ)": -1.89, "ωB97M-V": -1.96, "spread": "0.38 eV (22%)"}, "vibrations": "calculated", "desorption": {"log10_rate_constant_per_second": {"r²SCAN+rVV10": [0.3, 3.9], "rev-vdW-DF2": [1.5, 4.9, 7.2], "optB88-vdW": [-3.0, 1.3, 4.1], "HSE06-D3(BJ)": [-1.7, 5.0], "ωB97M-V": [-2.4, 1.7, 4.5]}}}, "fastest_reaction_by_r²SCAN+rVV10_at_250_C": {"equation": "Mo(PhEt)₂ → Mo(PhEt)* + PhEt", "doubts": ["Some of these results are doubtful; see the notes after them."], "sort": "loss of its PhEt to the gas", "lengths_at_its_top_Å": {"Mo–C, parting": 4.71, "Mo–O, forming": 2.12}, "reaction_energy_with_the_by_product_in_the_gas_eV": {"r²SCAN+rVV10": 0.04, "rev-vdW-DF2": 0.08, "optB88-vdW": -0.16, "HSE06-D3(BJ)": -0.08, "spread": "0.24 eV"}, "vibrations": "calculated and estimated", "notes_on_the_results": {"doubts": ["A constrained structure stands in for its transition state, so its rate is rough."]}}, "notes_on_the_results": {"doubts": ["The bound molecule comes within 2.8 Å of its periodic image, so its energy includes that contact.", "The face has rearranged under the bound molecule, in that 1 of its Al–O bonds parted. The binding includes that, and no barrier to it was searched for."]}}}, "co_reactant_on_the_clean_surface": {"Mo(110)": {"cell": "1.12 nm², 64 atoms before the gas, 3×3 k-points and 510 eV", "whole_molecule": {"held_by": "2 bonds between its H and the face's Mo", "shortest_distances_Å": {"its H to the face's Mo": 1.88}, "its_most_stretched_bond": "H–H, by 17%", "bader_charge_of_the_bound_molecule_e": -0.17, "binding_energy_eV": {"r²SCAN+rVV10": -0.5, "rev-vdW-DF2": -0.4, "optB88-vdW": -0.35, "spread": "0.15 eV (30%)"}, "vibrations": "calculated", "desorption": {"log10_prefactor_per_second_at_250_C": 14.5, "log10_rate_constant_per_second": {"r²SCAN+rVV10": [9.2, 10.2, 10.9], "rev-vdW-DF2": [10.3, 11.1, 11.7], "optB88-vdW": [10.9, 11.6, 12.1], "spread": [1.7, 1.4, 1.2]}}}, "fastest_reaction_by_r²SCAN+rVV10_at_250_C": {"equation": "H₂ → H* + H*", "sort": "scission of its H–H bond", "lengths_at_its_top_Å": {"H–H, parting": 1.06}, "bader_charge_of_the_gas's_atoms_at_its_end_e": -0.98, "barrier_eV": {"r²SCAN+rVV10": 0.05, "rev-vdW-DF2": 0.07, "optB88-vdW": 0.08, "spread": "0.03 eV"}, "top_eV": {"r²SCAN+rVV10": -0.45, "rev-vdW-DF2": -0.34, "optB88-vdW": -0.27, "spread": "0.18 eV (40%)"}, "reaction_energy_eV": {"r²SCAN+rVV10": -1.62, "rev-vdW-DF2": -1.41, "optB88-vdW": -1.33, "spread": "0.29 eV (18%)"}, "vibrations": "calculated"}, "log10_rate_of_the_fastest_reaction_per_site_per_second": {"r²SCAN+rVV10": [6.2, 6.2], "rev-vdW-DF2": [6.2, 6.1], "optB88-vdW": [6.2, 6.2, 6.1]}}}, "comparison": {"about": "These are calculated steps on ideal slabs, and no forecast of whether or where a film grows, even where the methods agree. A rule that we built on such steps called 22 of 50 published cases of selective deposition rightly (44%), where always saying “no selectivity” gets 25. What follows comes from the same states as the rates above. The precursor's uptake is how often an empty site gains it for at least a second. Where the bound molecule stays that long, every collision is assumed to count, less any that a calculated saddle before that state turns back. Otherwise it's the collisions times the chance of its likeliest reaction that leaves its central atom there. It has a range where a product can fall back or carry that atom off, or where the whole molecule, if it ignored its neighbours, would fill most sites but leaves within a second, as the further step that uses that state up takes a second or no time. Where r²SCAN+rVV10 has a by-product leave within that second, its calculated exit is the further step, and gives no range.", "log10_of_the_precursor's_uptake_on_Mo(110)_over_that_on_bare Al₂O₃": {"r²SCAN+rVV10": ["0.0 to 5.5", "0.0 to 6.0"], "rev-vdW-DF2": ["0.0 to 6.6", 6.9, 7.1], "optB88-vdW": [0.0, "0.0 to 2.8", 3.6]}, "at_250_C": "By r²SCAN+rVV10, on Mo(110) the precursor binds by 4.0 eV and stays, and is assumed to be taken up at every collision, which is an upper limit, as any barrier on its way in is left out. On Mo(110) its bound state already has a bond far longer than in the gas, and so is partly reacted. On bare Al₂O₃ the precursor is taken up by reacting (Mo(PhEt)₂ → Mo(PhEt)* + PhEt), at very roughly 10^-2 s⁻¹, or at about 10^4 s⁻¹ if the whole molecule, which fills most sites but leaves within a second, is used up at once. On bare Al₂O₃ the top is no saddle, so the rate is rough. On bare Al₂O₃ that reaction may have an easier way than the one that is given, so the rate may be too low. Its calculated uptake is left undecided between the two by r²SCAN+rVV10 and optB88-vdW, but at least tenfold faster on Mo(110) by rev-vdW-DF2. It's over 1 s⁻¹ on both by optB88-vdW."}, "run_times": {"about": "Measured hours of all the calculations that this pair draws on, most of which other records share. A card is a GPU.", "programs": ["dft", "dft", "PET-MAD-S 1.6.0", "simple-dftd3 1.7"], "r²SCAN+rVV10": {"core_hours": 609.81}, "rev-vdW-DF2": {"core_hours": 36.34}, "optB88-vdW": {"core_hours": 37.9}, "HSE06-D3(BJ)": {"core_hours": 5.74}, "ωB97M-V": {"core_hours": 8.8, "card_hours": 0.01}, "searches, and other runs": {"core_hours": 154.62, "card_hours": 0.07}}}